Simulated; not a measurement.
{"formula": "MgAuZn", "space_group": "I4mm", "property": "relaxed structure and formation energy", "method": {"name": "r²SCAN", "program": "our DFT code", "known_error": "On alloys and other crystals with few anions or none in our tests, it missed measured formation enthalpies by 0.05 eV per atom and volumes by 1.5% on average. Its competing phases and elements may have used any of our builds. Put on one zero, their energies agreed within 0.13 meV per atom in nine of ten, but about one magnetic run in fifty ended in another state."}, "notes": ["A learned potential took the relaxation's first steps, and DFT finished it. No distortion of lower symmetry was looked for, except any that an order of spins or orbitals brings, so the crystal may be unstable against one.", "The values with spin–orbit coupling rest on a further run, with no atom moved. All the others leave it out. In our tests on six compounds, our DFT code and VASP differed by 0.01 eV per atom on average in the coupling's effect on the formation energy.", "The hull is built from a list of measured and predicted phases of these elements, in the same method. Most of those were relaxed by a learned potential and then loosely by DFT, which in a few left the potential's cell as it was.", "In our tests the cohesive energies of 22 transition metals missed by 0.4 eV per atom on average, and a compound carries its elements' errors in proportion.", "The states at the Fermi level are averaged over about 0.1 eV.", "The formation energy is relative to hcp Mg, fcc Au and hcp Zn."], "structure": {"cell": {"a": 3.397, "c": 8.595}, "sites": [["Mg", "2a", 0, 0, 0], ["Au", "2a", 0, 0, 0.3334], ["Zn", "2a", 0, 0, 0.6725]], "relaxed_in": "r²SCAN", "before_relaxation": {"source": "a calculated one from the Alexandria database", "space_group": "I4mm", "cell": {"a": 3.449, "c": 8.644}, "sites": [["Mg", "2a", 0, 0, 0], ["Au", "2a", 0, 0, 0.3345], ["Zn", "2a", 0, 0, 0.6709]]}}, "values": {"formation_energy_eV_per_atom": -0.372, "energy_above_hull_meV_per_atom": 50, "cohesive_energy_eV_per_atom": 2.57, "band_gap_eV": 0.0, "states_at_fermi_level_per_eV_per_atom": 0.26, "unenhanced_sommerfeld_coefficient_mJ_per_K2_per_mol_of_atoms": 0.61, "density_g_per_cm3": 9.6, "volume_Å3_per_atom": 16.53, "magnetic_order": "none", "formation_energy_with_spin_orbit_eV_per_atom": -0.383, "band_gap_with_spin_orbit_eV": 0.0, "states_at_fermi_level_with_spin_orbit_per_eV_per_atom": 0.26, "dimensions_of_bonding": 3, "is_polar": true, "nearest_neighbours_Å": {"Au–Zn": 2.77, "Mg–Au": 2.8}, "neighbours": {"Mg": "5 Au (4 at 2.80 and 1 at 2.87 Å) and 5 Zn (1 at 2.81 and 4 at 2.82 Å)", "Au": "5 Zn (4 at 2.77 and 1 at 2.91 Å) and 5 Mg (4 at 2.80 and 1 at 2.87 Å)", "Zn": "5 Au (4 at 2.77 and 1 at 2.91 Å) and 5 Mg (1 at 2.81 and 4 at 2.82 Å)"}, "shortest_distances_of_other_pairs_Å": {"Mg–Mg": 3.4, "Au–Au": 3.4, "Zn–Zn": 3.4}, "lowest_mixture_of_other_formulas": [{"formula": "MgAu", "space_group": "Pm-3m", "share_of_atoms": 0.444, "formation_energy_eV_per_atom": -0.61, "structure_is_from": "the Materials Project"}, {"formula": "Mg2AuZn3", "space_group": "R-3m", "share_of_atoms": 0.333, "formation_energy_eV_per_atom": -0.299, "structure_is_by_analogy": true}, {"formula": "AuZn3", "space_group": "Pm-3n", "share_of_atoms": 0.222, "formation_energy_eV_per_atom": -0.18, "structure_is_from": "the Materials Project"}], "energy_above_that_mixture_meV_per_atom": 39}, "notes_on_the_results": {"notes": ["The crystal lies 50 meV per atom above another structure of this formula, one from Alexandria in space group Cmcm. That structure has a formation energy of −0.421 eV per atom and 17.6 Å³ per atom, and is listed with 6 atoms in its primitive cell. On its own mesh of k-points, that structure's gap is zero in r²SCAN.", "No lower state came from starting with parallel spins."]}, "run_times": {"relaxation_and_ground_state": ["The learned potential PET-MAD, first guess at the structure, which DFT may not use (3 atoms): 15 s on 4 vCPUs (Intel Xeon).", "Our DFT code, r²SCAN single point, 4 runs (3 atoms): from 5 s (600 k-points, light settings) to 9 s (600 k-points, spin-polarised, light settings) on 4 vCPUs (Intel Xeon), summing to 30 s.", "Our DFT code, r²SCAN relaxation (3 atoms, 864 k-points, 7 steps): 13 s on 4 vCPUs (Intel Xeon).", "Our DFT code, r²SCAN relaxation (3 atoms, 4,608 k-points, 6 steps): 7 s on 16 vCPUs (AMD EPYC).", "Our DFT code, r²SCAN single point with band energies (3 atoms, 864 k-points, bands at 348 k-points): 17 s on 4 vCPUs (Intel Xeon).", "Our DFT code, r²SCAN single point with density of states (3 atoms, 3,087 k-points): 18 s on 4 vCPUs (Intel Xeon).", "Our DFT code, r²SCAN+SOC single point with density of states (3 atoms, 3,087 k-points): 17 s on 16 vCPUs (Intel Xeon).", "Together these used 13 vCPU-minutes."]}}